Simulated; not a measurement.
{"formula": "PaRu2Au", "space_group": "P4/mmm", "property": "band gap", "method": {"name": "HSE06, without phonons or spin–orbit coupling", "program": "dft", "known_error": "In our tests HSE06 closed several narrow gaps, of up to 0.3 eV, and an optical one of 0.75 eV. A zero can also be false where the real crystal has a lower symmetry."}, "notes": ["The remaining notes are on the crystal's structure and ground state.", "Few compounds of Pa have been made, so a missing competing phase is likelier than usual.", "DFT can miss strong correlation in the 5f bands of protactinium, so the real states at the Fermi level may be quite different.", "The magnetic orders were compared without spin–orbit coupling, which is strong on Ru, and can change which is lowest."], "caution": "The crystal's structure or ground state is in some doubt; see the notes after the results.", "values": {"band_gap_eV": 0.0}, "structure": {"cell": {"a": 4.245, "c": 3.802}, "sites": [["Pa", "1a", 0, 0, 0], ["Ru", "2e", 0, 0.5, 0.5], ["Au", "1c", 0.5, 0.5, 0]], "relaxed_in": "r²SCAN", "starting_structure": "a calculated one from the Open Quantum Materials Database"}, "ground_state": {"method": "r²SCAN", "program": "dft", "energy_above_hull_meV_per_atom": 0, "band_gap_eV": 0.0, "band_gap_with_spin_orbit_eV": 0.0, "magnetic_order": "ferromagnetic"}, "notes_on_the_results": {"notes": ["Neither spin has a gap at the Fermi level in HSE06.", "The remaining notes are on the crystal's structure and ground state.", "DFT often gives a metal weak moments that the real one lacks, so this one's may not be real."]}, "run_times": {"this_property": ["HSE06 single point with band energies (4 atoms, 250 k-points, bands at 8 k-points, spin-polarised): 2.5 min on 16 vCPUs (Intel Xeon).", "HSE06 single point (4 atoms, 250 k-points, spin-polarised): 34 s on 16 vCPUs (Intel Xeon).", "Together these used 49 vCPU-minutes."]}}